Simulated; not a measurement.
{"step": "SiBrCl2* → SiBrCl* + Cl*", "face": "hexagonal MoSi₂(10-11)", "about": "Part of a network of reactions for the thermal atomic layer deposition of MoSi2 on itself. The slab was cut from the crystal at rev-vdW-DF2's lattice (a = 4.612, c = 6.600 Å), and is 6.8 Å thick, with its lowest 45% of atoms held and Si outermost. In rev-vdW-DF2 it had the lowest surface energy, by only 0.7%, of 24 endings of 6 low-index faces that aren't polar, each in its smallest cell, at chemical potentials midway between those of the film's equilibria with its two neighbouring solids. In rev-vdW-DF2's tests of this slab with Cl, CO and an adatom, a finer k-mesh than the energies' moved an energy of adsorption by up to 0.02 eV (1.5%), a wider cell (where the site was the same) by 0.02 eV (1.3%), and more held layers by 0.03 eV (2.0%), where the percentages are of those energies' mean size. The solid MoSi2 of a cycle's reactions is the usual form, against which this one's static energy is +0.028 eV an atom in rev-vdW-DF2. The film is taken to be this form of the crystal, though it may grow in another, or be amorphous.", "method": "Plane-wave PAW DFT in our DFT code. rev-vdW-DF2 made the structures and vibrations, from starts that learned potentials proposed, and r²SCAN+rVV10, optB88-vdW and RPBE are single points on those structures. optB88-vdW is close kin to rev-vdW-DF2, so their agreement shows little, and RPBE has no dispersion, so it binds large fragments too weakly. A star marks what is adsorbed. Each fragment is alone in its cell on a clean face, where a film that grows is crowded and rough. Energies are electronic, with no zero-point energy unless they say so. The slab is Mo18Si42, with its lowest 27 atoms held, in a cell of 1.07 nm² by 22.5 Å, with a dipole correction. Its k-mesh is 2×2 shifted for structures and 3×3 for energies, which are extrapolated from a Gaussian smearing of 0.2 eV. Each energy had a search for lower electronic states. rev-vdW-DF2's also tested for a magnet, and the other methods have spin only where it found one. Wavenumbers are with the slab held still, so by the reduced mass the stretch of a bond to one of its atoms is too low, by up to about half where that atom is much the lighter. Reactants and products are each at their lowest found, and apart, from runs that aren't among those timed here. Atoms count as bonded within 1.22 times the sum of their covalent radii plus 0.1 Å, and hollows of different stacking aren't told apart.", "search": "The learned potential PET-MAD began 18 scans and 40 guesses with the bonds half made, and refined the lowest, which it also tried at 24 other places. Another learned potential climbed from 32 copies of the lowest tops. DFT tried 1 of the lowest paths, and a lower one may exist. Moves between sites and conformers are taken to be faster than the step. One calculator jumped between all these structures, which is the likely cause of any warning on its trajectory's energy.", "known_errors": ["Against 15 barriers of small molecules on Ru, Rh, Ir and NiAl, derived from measurements (three are those of functionals that match molecular beams, one of them RPBE), the mean absolute error was 0.41 eV (46% of the mean size) in rev-vdW-DF2, 0.50 (55%) in r²SCAN+rVV10, 0.35 (39%) in optB88-vdW and 0.16 (18%) in RPBE. On average rev-vdW-DF2 put the 7 from the gas 0.56 eV (77%) too low, the 5 splittings on the surface 0.29 eV (31%) too low and the 3 recombinations 0.28 eV (22%) too high. In rev-vdW-DF2, 29 differences between them of over 0.2 eV (0.87 on average) were 58% off, and 86% had the right sign. So rev-vdW-DF2 missed our pass mark (0.2 eV and 25%, with differences under 50% off and 85% right in sign). RPBE met it. Trends between faces are barely tested. No measured case had a halogen, a precursor or a large ligand, or was on Mo or a silicide.", "A random 162 steps were searched again on PET-MAD alone, about three times as hard and from another seed. In rev-vdW-DF2 its top was over 0.1 eV lower (about 14% of a typical barrier) in 24, and that much higher in 11. Only 10 of the lower ones were converged saddles that lead to the products, and those were at most 0.5 eV lower.", "As a test of the program alone, VASP made r²SCAN+rVV10 single points on the same structures for 1099 steps of smaller fragments without spin. Its barriers differed from our DFT code's by a mean 0.004 eV (0.6% of their mean size), and by at most 0.03."], "outcome": "The top is a saddle that was converged on DFT's forces, with a negative curvature along its mode. DFT relaxations from its two sides gave the structures before and after it. Those could stop at 0.05 eV/Å, so either may be a shelf and no true minimum.", "top_above_the_reactants_eV": {"rev-vdW-DF2": 0.3, "r²SCAN+rVV10": 0.3, "optB88-vdW": 0.34, "RPBE": 0.55, "range": "0.25 eV, 67% of their mean size (0.04 eV without RPBE)"}, "reaction_energy_eV": {"rev-vdW-DF2": -0.88, "r²SCAN+rVV10": -1.0, "optB88-vdW": -0.82, "RPBE": -0.56, "range": "0.44 eV, 54% of their mean size (0.18 eV without RPBE)", "signs": "agree"}, "rates": {"about": "By transition-state theory, at kT/h over the highest in free energy of the top and the two sides, with no tunnelling, diffusion or count of equivalent paths. Where two fragments meet, a constant is per site, and is to be multiplied by both coverages. The adsorbate's atoms vibrate harmonically on a rigid slab, with imaginary modes and those under 50 cm⁻¹ raised to that, which understates the entropy of what is loosely bound.", "°C": [200, 300, 400], "forward": {"rev-vdW-DF2_zero_point_change_to_the_top_eV": -0.03, "rev-vdW-DF2_prefactor_over_the_top_at_300_°C_per_s": "4.8e+12", "log10_rate_constant_per_s": {"rev-vdW-DF2": [9.7, 10.2, 10.6], "r²SCAN+rVV10": [9.7, 10.3, 10.7], "optB88-vdW": [9.3, 9.9, 10.4], "RPBE": [7.0, 8.0, 8.8], "range": [2.7, 2.3, 1.9], "range_without_RPBE": [0.4, 0.4, 0.3]}}, "backward": {"rev-vdW-DF2_zero_point_change_to_the_top_eV": -0.02, "rev-vdW-DF2_prefactor_over_the_top_at_300_°C_per_s": "9.2e+12", "log10_rate_constant_per_s": {"rev-vdW-DF2": [0.5, 2.7, 4.2], "r²SCAN+rVV10": [-0.7, 1.7, 3.4], "optB88-vdW": [0.8, 2.9, 4.4], "RPBE": [1.3, 3.3, 4.8], "range": [2.0, 1.6, 1.4], "range_without_RPBE": [1.5, 1.2, 1.0]}}}, "in_rev-vdW-DF2": {"apart": {"SiBrCl2*": "Si to 1 Si", "Cl*": "Cl to 1 Mo and 1 Si", "SiBrCl*": "Si to 1 Mo and 1 Si"}, "along_the_path": {"before": {"eV_against_the_top_on_the_structures_mesh": -0.18, "parting_Si2–Cl3_Å": 2.24, "bonded": "Si to 1 Si; Cl to 1 Mo"}, "top": {"eV_against_the_top_on_the_structures_mesh": 0.0, "parting_Si2–Cl3_Å": 2.81, "bonded": "Si to 1 Si; Cl to 1 Mo and 1 Si"}, "after": {"eV_against_the_top_on_the_structures_mesh": -0.68, "parting_Si2–Cl3_Å": 4.03, "bonded": "Si to 2 Si; Cl to 1 Mo and 1 Si"}}, "at_the_top": {"bonds_to_the_slab_Å": {"Si2–Si(s)": [2.34], "Cl3–Si(s)": [2.34], "Cl3–Mo(s)": [2.67]}, "own_bonds_Å": {"Cl1–Si2": 2.07, "Si2–Br4": 2.23}, "bader_charge_e": -0.69, "bader_charges_e": {"Cl1": -0.71, "Si2": 1.27, "Cl3": -0.65, "Br4": -0.6}, "work_function_eV": {"clean": 5.07, "with_it": 4.83}, "d_band_centre_of_the_bonded_atoms_when_clean_eV": -0.1, "largest_move_of_a_slab_atom_Å": 0.86, "wavenumbers_cm-1": "118i 34 41 59 83 105 135 150 179 207 442 513", "structure_Å": "Cl1 0.00 0.00 2.98; Si2 1.55 0.26 1.63; Cl3 1.07 2.98 1.15; Br4 3.37 0.63 2.88; Si(s) 1.14 -0.13 -0.63; Mo(s) 1.91 3.99 -1.18; Si(s) -0.99 2.43 0.19"}}, "notes_on_the_results": {"doubts": ["The top moves an atom of the slab by 0.86 Å, so it doesn't simply lie on the face as that was cut."]}, "run_times": ["a search for a fragment's poses with the learned potential PET-MAD (64 atoms): 315 s on 16 vCPUs (AMD EPYC).", "a search for a step's saddles with the learned potential PET-MAD (64 atoms): 1,043 s on 16 vCPUs (Intel Xeon).", "rev-vdW-DF2 search for a saddle and its ends in our DFT code, with the learned potential PET-MAD choosing the steps (64 atoms): 347 s on 16 vCPUs (AMD EPYC).", "rev-vdW-DF2 relaxation of a slab in our DFT code (60 atoms): 35 s on 16 vCPUs (Intel Xeon).", "rev-vdW-DF2 single point on a slab in our DFT code, with a search for lower electronic states, 3 runs (60 to 64 atoms): 17 to 202 s each on 16 vCPUs (AMD EPYC).", "r²SCAN+rVV10 single point on a slab in our DFT code, with a search for lower electronic states, 2 runs (60 to 64 atoms): 61 to 153 s each on 16 vCPUs (AMD EPYC, Intel Xeon).", "optB88-vdW single point on a slab in our DFT code, with a search for lower electronic states, 2 runs (60 to 64 atoms): 17 to 101 s each on 16 vCPUs (AMD EPYC, Intel Xeon).", "RPBE single point on a slab in our DFT code, with a search for lower electronic states, 2 runs (60 to 64 atoms): 34 to 141 s each on 16 vCPUs (Intel Xeon).", "searches for saddles and their ends with a learned potential, and not DFT (64 atoms): 19 s on one shared H100.", "rev-vdW-DF2 force constants of an adsorbate by finite differences in our DFT code (64 atoms): 197 s on 16 vCPUs (AMD EPYC)."]}